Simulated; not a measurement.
{"formula": "Zr3Cu2", "space_group": "I4/mmm", "property": "plasma frequency and Fermi velocity", "method": {"name": "r²SCAN", "program": "The DFT code and BoltzTraP2 26.3.1", "known_error": "In our tests on 28 metals, its plasma frequencies missed the measured ones by 13% in the median and were mostly too high, most of all in the magnets Fe and FeSn, at 1.7 and 2.6 times the measured."}, "notes": ["BoltzTraP2 interpolated the bands from 528 irreducible k-points. The sums over the Fermi surface are at 300 K, without spin–orbit coupling. The plasma frequency is Drude's, unscreened. All electrons are taken to have one mean free path λ, which isn't calculated. Correlations that make electrons heavier are left out."], "values": {"plasma_frequency_eV": 4.08, "rms_fermi_velocity_1e5_m_per_s": 4.05, "resistivity_times_mean_free_path_1e-16_ohm_m2": 12.7, "lowest_plasma_frequency_eV": 2.79, "highest_plasma_frequency_eV": 4.59, "resistivity_times_mean_free_path_along_best_axis_1e-16_ohm_m2": 9.99, "resistivity_times_mean_free_path_along_worst_axis_1e-16_ohm_m2": 27.3}, "structure": {"cell": {"a": 3.269, "c": 17.27}, "sites": [["Zr", "2a", 0, 0, 0], ["Zr", "4e", 0, 0, 0.3758], ["Cu", "4e", 0, 0, 0.2152]], "relaxed_in": "r²SCAN", "starting_structure": "a calculated one from the Alexandria database"}, "ground_state": {"method": "r²SCAN", "program": "dft", "energy_above_hull_meV_per_atom": 64, "magnetic_order": "none"}, "notes_on_the_results": {"notes": ["The plasma frequency is 4.59 eV in the ab plane and 2.79 along c, with a root mean square of 4.08. On their own k-mesh, these sums have 0.72 states per eV and atom at the Fermi level.", "The resistivity times λ is 9.99 × 10⁻¹⁶ Ω m² in the ab plane and 27.3 along c, with a harmonic mean of 12.7."]}, "run_times": {"this_property": ["r²SCAN single point with band energies, 4 runs (5 atoms, 576 k-points): from 12 s (bands at 87 k-points) to 21 s (bands at 320 k-points) on 4 vCPUs (AMD EPYC), summing to 67 s.", "r²SCAN single point with band energies (5 atoms, 576 k-points, bands at 528 k-points): 8 s on 16 vCPUs (AMD EPYC).", "BoltzTraP2, band interpolation and Boltzmann transport, 3 runs (5 atoms, 4 bands): from 4 s (87 irreducible k-points) to 5 s (528 irreducible k-points) on 4 vCPUs (AMD EPYC), summing to 13 s.", "Together these used 7.5 vCPU-minutes."]}}